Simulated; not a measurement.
{"formula": "Sc5Co2PdIn2", "space_group": "P4/mbm", "property": "orbital make-up of the electronic states", "method": {"name": "r²SCAN, with Löwdin's projections of the states", "program": "our DFT code", "known_error": "In our tests on 61 crystals, our DFT code and VASP agreed within 0.05 eV on a centre and 1 point on a share nine times in ten, but another choice of orbitals often changes a share by 10 to 60% of itself, and typically moves a centre by 0.1 eV, or by 0.3 for an early metal's d and 0.7 for a metal's p."}, "notes": ["Our DFT code projects the states on free atoms' orbitals, made orthogonal by Löwdin's method, and our own script averages over energy, so counts and shares are approximate.", "A shell's centre is the mean energy of the middle 80% of its filled states, over all its element's atoms, and its marks are the means around their 10% and 90% points. Its count includes its share of the bonds, so a formally empty shell has one too.", "Energies are from the Fermi level, and states are counted down to −12 eV, or −17 for Sc 3d, In 5s and In 5p. A shell may have gaps between its marks, so its centre is a mean and needn't be a level. Weight in a distant band can pull a mark far out, and the centre too.", "Densities of states are of both spins, and are converged to about 5%, except beside narrow peaks and in dips. Those at the Fermi level are averaged over about 0.1 eV, so beside a steep edge they take in its tail.", "The rest of the states lies in shells that aren't named, such as most elements' outer s, or in no orbital, as between the atoms. Most metals' empty p shells aren't projected on, so their neighbours' counts and shares take in part of that weight.", "The d shell of Sc is wide enough to take in part of the neighbours' states, so its weight in the filled states and at the Fermi level can be too high.", "These states are calculated without spin–orbit coupling, which would split In 5p.", "The remaining notes are on the crystal's structure and ground state.", "r²SCAN puts the magnetic metals Cr, Fe and Co too low in energy beside many of their compounds, so one that has been made can seem unstable, most of all where that element is among its competing phases.", "r²SCAN can give a metal moments that are too large, or that the real one lacks, and can choose the wrong order."], "caution": "The crystal's structure or ground state is in some doubt; see the notes after the results.", "structure": {"cell": {"a": 10.863, "c": 3.247}, "sites": [["Sc", "2c", 0, 0.5, 0.5], ["Sc", "8j", 0.071, 0.2027, 0.5], ["Co", "4g", 0.3676, 0.8676, 0], ["Pd", "2a", 0, 0, 0], ["In", "4g", 0.1738, 0.6738, 0]], "relaxed_in": "r²SCAN", "starting_structure": "a calculated one from the Alexandria database"}, "values": {"filled_shells": {"Sc 3d": {"electrons_per_atom": 1.9, "centre_eV": -1.87, "lower_mark_eV": -4.1, "upper_mark_eV": -0.4}, "Co 3d": {"electrons_per_atom": 8.0, "centre_eV": -1.82, "lower_mark_eV": -2.7, "upper_mark_eV": -1.0}, "Pd 4d": {"electrons_per_atom": 9.3, "centre_eV": -3.69, "lower_mark_eV": -4.3, "upper_mark_eV": -2.7}, "In 5s": {"electrons_per_atom": 1.2, "centre_eV": -5.88, "lower_mark_eV": -7.5, "upper_mark_eV": -2.6}, "In 5p": {"electrons_per_atom": 2.6, "centre_eV": -2.5, "lower_mark_eV": -5.3, "upper_mark_eV": -0.6}}, "states_at_the_fermi_level_per_eV_per_atom": 0.56, "mean_states_per_eV_per_atom_in_ranges_from_the_fermi_level": {"−1.5 to 0 eV": 0.79, "−0.3 to 0 eV": 0.48, "0 to 0.3 eV": 0.6, "0 to 1.5 eV": 0.75}, "shares_at_the_fermi_level_percent": {"Sc 3d": 54, "Co 3d": 14, "In 5p": 9, "In 5s": 1, "Pd 4d": 1, "the rest": 19}, "states_at_the_fermi_level_per_eV_per_atom_of_its_element": {"Sc 3d": 0.61, "Co 3d": 0.41, "Pd 4d": 0.077, "In 5s": 0.04, "In 5p": 0.26}}, "ground_state": {"method": "r²SCAN", "program": "our DFT code", "energy_above_hull_meV_per_atom": 114, "magnetic_order": "antiferromagnetic", "kind_of_order_is_decided_in_this_method": false}, "notes_on_the_results": {"notes": ["Within 1.5 eV of the Fermi level the density of states, per eV and atom and averaged over about 0.1 eV, is highest (1.58) at the lower end of that range. Within 1.5 eV of the Fermi level it is lowest (0.40) at −0.40 eV.", "The remaining notes are on the crystal's structure and ground state.", "The magnetic order is undecided, since the lowest states are too close to rank with confidence."]}, "run_times": {"this_property": ["Our DFT code, r²SCAN single point with density of states (20 atoms, 176 k-points, 720-point k-mesh for the density of states, spin-polarised): 5.2 min on 16 vCPUs (Intel Xeon)."]}}